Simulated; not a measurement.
{"formula": "YCu2As2O4Te2", "space_group": "C2/m", "property": "relaxed structure and formation energy", "method": {"name": "r²SCAN", "program": "dft", "known_error": "On oxides and halides in our tests, it missed measured formation enthalpies by 0.07 eV per atom and volumes by 1% on average. Its competing phases and elements may have used any of our builds. Put on one zero, their energies agreed within 0.13 meV per atom in nine of ten, but about one magnetic run in fifty ended in another state."}, "notes": ["A learned potential took the relaxation's first steps, and DFT finished it. No distortion of lower symmetry was looked for, except any that an order of spins or orbitals brings, so the crystal may be unstable against one.", "The values with spin–orbit coupling rest on a further run, with no atom moved. All the others leave it out.", "The hull is built from a list of measured and predicted phases of these elements, in the same method. Most of those were relaxed by a learned potential and then loosely by DFT, which in a few left the potential's cell as it was.", "In our tests the cohesive energies of 22 transition metals missed by 0.4 eV per atom on average, and a compound carries its elements' errors in proportion.", "The states at the Fermi level are averaged over about 0.1 eV.", "Our list of phases has no other structure of this formula, so none was compared."], "values": {"formation_energy_eV_per_atom": -1.379, "energy_above_hull_meV_per_atom": 85, "cohesive_energy_eV_per_atom": 4.43, "band_gap_eV": 0.0, "states_at_fermi_level_per_eV_per_atom": 0.18, "unenhanced_sommerfeld_coefficient_mJ_per_K2_per_mol_of_atoms": 0.44, "density_g_per_cm3": 5.77, "volume_Å3_per_atom": 17.92, "magnetic_order": "none", "formation_energy_with_spin_orbit_eV_per_atom": -1.377, "band_gap_with_spin_orbit_eV": 0.0, "states_at_fermi_level_with_spin_orbit_per_eV_per_atom": 0.18, "dimensions_of_bonding": 3, "is_polar": false, "nearest_neighbours_Å": {"As–O": 1.74, "Y–O": 2.33, "Cu–Te": 2.58}, "neighbours": {"Y": "8 O (4 at 2.33 and 4 at 2.47 Å) [YO₈ cube]", "Cu": "4 Te (2 at 2.58 and 2 at 2.61 Å) and 4 Cu (1 at 2.58, 2 at 2.84 and 1 at 3.02 Å) [CuTe₄ tetrahedron, angles 100 to 120°]", "As": "2 O at 1.74 Å (93° apart) and 1 Te at 2.99 Å", "O": "1 As at 1.74 Å and 2 Y at 2.33 and 2.47 Å", "Te": "4 Cu (2 at 2.58 and 2 at 2.61 Å) and 1 As at 2.99 Å"}, "shortest_distances_of_other_pairs_Å": {"Y–Y": 3.99}, "lowest_mixture_of_other_formulas": [{"formula": "YAsO4", "space_group": "I4_1/amd", "share_of_atoms": 0.545, "formation_energy_eV_per_atom": -2.621, "structure_is_from": "the Materials Project"}, {"formula": "CuAsTe", "space_group": "Pnma", "share_of_atoms": 0.273, "formation_energy_eV_per_atom": -0.065, "structure_is_from": "the Materials Project"}, {"formula": "CuTe", "space_group": "C2/m", "share_of_atoms": 0.182, "formation_energy_eV_per_atom": -0.091, "structure_is_from": "our own calculations"}], "energy_above_that_mixture_meV_per_atom": 85}, "structure": {"cell": {"a": 5.669, "b": 5.607, "c": 12.537, "beta": 98.4}, "sites": [["Y", "2a", 0, 0, 0], ["Cu", "4h", 0, 0.2696, 0.5], ["As", "4i", 0.4767, 0, 0.1834], ["O", "8j", 0.172, 0.2746, 0.8949], ["Te", "4i", 0.1917, 0, 0.3664]], "relaxed_in": "r²SCAN", "before_relaxation": {"source": "a calculated one from the Alexandria database", "space_group": "C2/m", "cell": {"a": 5.695, "b": 5.619, "c": 12.708, "beta": 98.11}, "sites": [["Y", "2a", 0, 0, 0], ["Cu", "4h", 0, 0.2666, 0.5], ["As", "4i", 0.4794, 0, 0.183], ["O", "8j", 0.1772, 0.2717, 0.8945], ["Te", "4i", 0.1941, 0, 0.3658]]}}, "notes_on_the_results": {"notes": ["Through its 8 O, Y shares edges with 4 Y. That count leaves out Cu, As and Te.", "The formation energy is relative to hcp Y (ferromagnetic in r²SCAN, unlike the real metal; the moments lower that metal by about 40 meV per Y atom), fcc Cu, black As (not its usual form), O₂ molecules and trigonal Te.", "The CuTe in the mixture lies 12 meV per atom below a measured form, which is in space group Pmmn (COD 1526237).", "No lower state came from starting with parallel spins.", "Its Fermi level lies about 0.6 eV below a gap of about 0.3 eV, with 1 hole between them for every 11 atoms."]}, "run_times": {"relaxation_and_ground_state": ["The learned potential PET-MAD, first guess at the structure, which DFT may not use (11 atoms): 18 s on 4 vCPUs (AMD EPYC).", "r²SCAN single point, 2 runs (11 atoms): 12 s (48 k-points, spin-polarised) and 20 s (256 k-points, light settings) on 4 vCPUs (AMD EPYC).", "r²SCAN single point, 3 runs (11 atoms): from 10 s (484 k-points) to 12 s (256 k-points, spin-polarised, light settings) on 16 vCPUs (AMD EPYC), summing to 34 s.", "r²SCAN relaxation (11 atoms, 192 k-points, 5 steps): 13 s on 16 vCPUs (AMD EPYC).", "r²SCAN single point with band energies (11 atoms, 256 k-points, bands at 320 k-points): 17 s on 16 vCPUs (AMD EPYC).", "r²SCAN single point with density of states (11 atoms, 100 k-points, 800-point k-mesh for the density of states): 14 s on 16 vCPUs (AMD EPYC).", "r²SCAN+SOC single point with density of states (11 atoms, 100 k-points, 800-point k-mesh for the density of states): 40 s on 16 vCPUs (AMD EPYC).", "Together these used 35 vCPU-minutes."]}}